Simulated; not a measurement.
{"formula": "Ba2Ag2AsP", "space_group": "P-6m2", "property": "Seebeck coefficient against doping and temperature", "of": {"carriers": "holes"}, "method": {"name": "Boltzmann equation at a constant relaxation time, on r²SCAN's bands with spin–orbit coupling and without rVV10", "program": "The DFT code and BoltzTraP2 26.3.1", "known_error": "In our tests on 18 doped crystals with gaps under 1 eV in r²SCAN, it missed 76 measured coefficients by 24 μV/K in the median, and nine in ten by under 100. Our checks add no k-points between the lines that a note describes, so a value can occasionally be off by several times what they show, above all where many bands cross near an edge, as in a supercell."}, "notes": ["The undoped values hang on the gap, and the coefficient above all on the assumption that electrons and holes have the same relaxation time. At 300 K they hold only for a perfect crystal, since a real one's defects can outnumber so few carriers.", "Each mass is that of one parabolic band with as many holes and the same conductivity or Seebeck coefficient. Those are of the holes alone, and count the undoped crystal's own among them.", "The values without an axis are for grains of all orientations side by side.", "While one sign of carrier conducts, the coefficient depends on how the relaxation time changes with energy, and not on its length. The second set of values has scattering in proportion to the density of states, which in doped crystals missed measurements by more, nearly always falling short, and sometimes had the wrong sign.", "The highest power factor is sought among the dopings of 10¹⁷ to 10²¹ per cm³ that give the coefficient the carriers' own sign, and leave the Fermi level within 0.5 eV of the gap.", "Doping only moves the Fermi level in the static crystal's bands, which is crude at 10²¹ per cm³. Phonon drag and polarons are left out, and whether the crystal can be so doped or so heated isn't calculated."], "caution": "Some of these results are doubtful; see the notes after them.", "structure": {"cell": {"a": 4.548, "c": 8.881}, "sites": [["Ba", "2g", 0, 0, 0.2468], ["Ag", "1c", "1/3", "2/3", 0], ["Ag", "1f", "2/3", "1/3", 0.5], ["As", "1d", "1/3", "2/3", 0.5], ["P", "1e", "2/3", "1/3", 0]], "relaxed_in": "r²SCAN+rVV10", "starting_structure": "a calculated one from the Open Quantum Materials Database"}, "values": {"net_doping_per_cm3": [1e+18, 1e+19, 1e+20, 1e+21], "seebeck_coefficient_microvolt_per_K": {"300 K": [355, 189, 65, null], "600 K": [348, 282, 121, null], "900 K": [133, 246, 162, null]}, "seebeck_coefficient_with_scattering_by_density_of_states_microvolt_per_K": {"300 K": [249, 106, 28, null], "600 K": [348, 197, 62, null], "900 K": [267, 232, 95, null]}, "seebeck_coefficient_by_axis_microvolt_per_K": {"a": {"300 K": [355, 189, 66, null], "600 K": [355, 284, 123, null], "900 K": [142, 251, 165, null]}, "c": {"300 K": [356, 180, 49, null], "600 K": [260, 255, 82, null], "900 K": [16, 165, 105, null]}}, "conductivity_over_relaxation_time_1e18_per_ohm_m_s": {"300 K": [0.12, 1.2, 11, null], "600 K": [0.16, 1.1, 9.9, null], "900 K": [0.87, 1.4, 9.1, null]}, "conductivity_over_relaxation_time_by_axis_1e18_per_ohm_m_s": {"a": {"300 K": [0.17, 1.6, 15, null], "600 K": [0.22, 1.5, 14, null], "900 K": [1.2, 1.9, 13, null]}, "c": {"300 K": [0.029, 0.28, 2.1, null], "600 K": [0.037, 0.23, 1.7, null], "900 K": [0.19, 0.26, 1.4, null]}}, "undoped_seebeck_coefficient_microvolt_per_K": {"300 K": 333, "600 K": 162, "900 K": 108}, "undoped_seebeck_coefficient_with_scattering_by_density_of_states_microvolt_per_K": {"300 K": 716, "600 K": 381, "900 K": 269}, "undoped_seebeck_coefficient_by_axis_microvolt_per_K": {"a": {"300 K": 370, "600 K": 178, "900 K": 118}, "c": {"300 K": 10, "600 K": -1, "900 K": -11}}, "undoped_conductivity_over_relaxation_time_1e18_per_ohm_m_s": {"300 K": 0.00038, "600 K": 0.099, "900 K": 0.84}, "undoped_conductivity_over_relaxation_time_by_axis_1e18_per_ohm_m_s": {"a": {"300 K": 0.00051, "600 K": 0.14, "900 K": 1.2}, "c": {"300 K": 0.00012, "600 K": 0.026, "900 K": 0.18}}, "undoped_carriers_of_each_sign_per_cm3": {"300 K": 2200000000000000.0, "600 K": 6.3e+17, "900 K": 6e+18}, "fermi_level_below_the_valence_band_top_eV": {"300 K": [-0.03, 0.04, 0.19, null], "600 K": [-0.12, -0.01, 0.17, null], "900 K": [-0.12, -0.07, 0.14, null]}, "conductivity_mass_in_electron_masses": {"300 K": [0.23, 0.24, 0.26, null], "600 K": [0.25, 0.26, 0.28, null], "900 K": [0.28, 0.28, 0.31, null]}, "seebeck_mass_in_electron_masses": {"300 K": [0.34, 0.4, 0.48, null], "600 K": [0.44, 0.45, 0.49, null], "900 K": [0.47, 0.48, 0.5, null]}, "highest_power_factor_over_relaxation_time_1e10_W_per_m_K2_s": {"300 K": 5.2, "600 K": 15, "900 K": 24}, "doping_at_that_power_factor_per_cm3": {"300 K": 4e+19, "600 K": 8e+19, "900 K": 1e+20}, "seebeck_coefficient_at_that_power_factor_microvolt_per_K": {"300 K": 112, "600 K": 135, "900 K": 145}, "gap_of_these_bands_eV": 0.44}, "ground_state": {"method": "r²SCAN+rVV10", "program": "dft", "energy_above_hull_meV_per_atom": 4, "magnetic_order": "none"}, "notes_on_the_results": {"notes": ["The undoped crystal's own electrons and holes change the coefficient by 10 μV/K or more up to 10¹⁸ per cm³ at 600 K and up to 10¹⁹ at 900 K, and the second set's often at heavier doping and lower temperature too. Those values hang on the gap, and on giving electrons and holes the same relaxation time. r²SCAN usually makes a gap too narrow. HSE06 gives these bands a gap of 0.74 eV.", "The bands have a gap of 0.44 eV, against a gap of 0.48 eV without spin–orbit coupling.", "Within 0.3 eV of their top, the valence bands have maxima at Γ (one valley) and at Γ (one valley, 0.05 eV lower).", "The sums count the calculated bands' states within 1.2 eV of the band edges, with BoltzTraP2's limit on the Fermi function's argument (fd._FD_XMAX) set to 60. For the second set, our script finds the mean squared velocity at each energy in bins of 0.005 meV, on up to eight randomly shifted k-meshes.", "BoltzTraP2 interpolated the bands from 232 k-points that symmetry leaves distinct, and misses further points near the edges by about 2 meV. The crystal's lattice planes lie up to 8.9 Å apart, so each k-point near a band edge was put on a line of 20 across the zone, at right angles to those planes. As a check, the sums were repeated with lines of half as many, and with a Fourier series that is smoother from one line to the next, each time with other random shifts. That changes the given tables of Seebeck coefficients and conductivities by 3% or less, with a coefficient's size taken as at least 86 μV/K and at most 500.", "A null Seebeck coefficient at one doping is where the Fermi level would lie over 0.5 eV beyond the gap, which wasn't calculated.", "The remaining notes are on the crystal's structure and ground state.", "In r²SCAN+rVV10, a gap as narrow as this crystal's is often half the real one, or less."]}, "run_times": {"this_property": ["r²SCAN single point, 2 runs (6 atoms): 5 s (75 k-points) and 9 s (320 k-points) on 4 vCPUs (AMD EPYC).", "r²SCAN single point with band energies, 2 runs (6 atoms, 196 k-points): 13 s (bands at 8 k-points) and 26 s (bands at 76 k-points) on 4 vCPUs (AMD EPYC).", "r²SCAN+SOC single point with band energies, 3 runs (6 atoms, 196 k-points): from 9 s (bands at 30 k-points) to 17 s (bands at 69 k-points) on 16 vCPUs (AMD EPYC), summing to 36 s.", "r²SCAN+SOC single point with band energies (6 atoms, 196 k-points, bands at 9 k-points): 24 s on 4 vCPUs (AMD EPYC).", "r²SCAN+SOC single point with band energies (6 atoms, 196 k-points, bands at 144 k-points): 3.8 min on 4 vCPUs (Intel Xeon).", "BoltzTraP2, band interpolation and Boltzmann transport, 3 runs (6 atoms, 14 bands): from 24 s to 45 s (both of those: 232 irreducible k-points) on 4 vCPUs (AMD EPYC), summing to 1.8 min.", "BoltzTraP2, band interpolation and search for valleys (6 atoms, 14 bands, 94 irreducible k-points): 21 s on 4 vCPUs (AMD EPYC).", "Together these used 38 vCPU-minutes."]}}